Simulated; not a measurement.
{"conductor": "Ru (hcp)", "grain_boundary": "asymmetric 70° boundary (10 -6 -4 1)/(8 -6 -2 -9)", "guest": "H", "series": ["H at the asymmetric 70° boundary (10 -6 -4 1)/(8 -6 -2 -9) of Ru (hcp)", "3.97 guests per nm² at the asymmetric 70° boundary (10 -6 -4 1)/(8 -6 -2 -9) of Ru (hcp)"], "method_of_the_energies": "Plane-wave PAW DFT in our DFT code, at 0 K, without vibrations or spin–orbit coupling. The periodic cell has 244 atoms, and two boundaries about 16 Å apart, which an inversion makes alike. r²SCAN relaxed its atoms (to 0.015 eV/Å, on a coarser mesh, and without the program's test for saddles) and its third vector. The energies are single points on a mesh of 20 k-points in the whole zone, in a single layer along the normal, with a Gaussian smearing of 0.15 eV extrapolated to none, and with the search for lower electronic states on. Those in PBEsol and RPBE are on r²SCAN's structures, scaled evenly to each method's own bulk volume. The plane waves fade out smoothly around 540 eV in r²SCAN, 510 eV in PBEsol and 510 eV in RPBE. The segregation energy is the mean cost of moving a guest to the boundary from the perfect crystal, so a negative one favours the boundary. In the perfect crystal the guest has the lowest of 3 forms that r²SCAN relaxed, in holes that a learned potential proposed or in an atom's place. That cell is fixed, and has 144 sites and 66 k-points. Any of the host's atoms that are gained or lost count at the bulk's energy. The clean boundary has the same cutoffs and k-points.", "method_of_the_resistance": "Landauer transmission at zero bias between two semi-infinite perfect crystals, from plane-wave PAW DFT in our DFT code, in r²SCAN, PBEsol and LAK (the meta-GGA of Lebeda, Aschebrock and Kümmel), all on one structure. The junction's potential comes from a slab of 347 atoms, with about 15 Å or more of each crystal, k-points that span 38 Å or more, a Gaussian smearing of 0.1 eV and no search for lower electronic states. Each crystal's potential comes from a bulk run of its own. The plane waves fade out smoothly around 540 eV in r²SCAN, 510 eV in PBEsol and 570 eV in LAK. The conductance per area, G, is averaged over the electrons' energies at 300 K, with the atoms at rest, and is summed over 52 inequivalent k-points in r²SCAN, on a fixed mesh of 10×10. With G₁ and G₂ the perfect crystals' ballistic conductances, the specific resistance is 1/G − (1/G₁ + 1/G₂)/2, a formula that takes the arriving electrons' directions to be randomised. 1 fΩ m² is 10⁻¹⁵ Ω m². The junction is one boundary of the periodic cell, cut midway to the next on each side, and not relaxed again. The program's second, refined self-consistent run was left out.", "structure_found_by": "The clean boundary is the lowest that r²SCAN relaxed after a search on learned potentials. Each of its repeats was given 4 guests. 2 independent searches, and one more from their best, made 2,459 trials on the learned NEP89 and PET-MAD-XS, many with annealing, that varied the guests' places and the host's atoms. The learned PET-MAD ranked the best, and another learned potential annealed the lowest again. r²SCAN relaxed 11 candidates, and this is the lowest that ended soundly, as the relaxation's mesh ranked them. No larger repeat was tried, and the search kept the boundary to a layer about 10 Å thick. The host could rebuild, so the added resistance includes any change of the host's own form, and the segregation energy any gain that the clean boundary's search had missed.", "tests": "For three lone O and C atoms at such boundaries in Ru and Cu, finer meshes at the boundary changed the segregation energy by at most 0.025 eV (2.5%). A finer sum over k-points, with 15 Å of each crystal in place of 11, changed the added resistance by at most 3% of itself. Thicker grains weren't tested with a guest. Without one, grains about 1.7 times as thick changed the resistance by 7% in MoSi2, by 4% in Cu and by under 2% in seven other conductors. On 15 ordered grain boundaries in 11 conductors, 25 Å of each crystal in the slab changed the resistance by at most 0.5%. As a second code, SIESTA with TBtrans repeated 21 of our smaller general boundaries and faults in PBEsol, on the same structures and by the same formula. Of those, 9 had guests, and all were drawn at random. Our DFT code's whole resistance differed from SIESTA's by a median 0.9%, and by at most 19%.", "lab_check": "We found no usable measurement of what a known amount of an impurity adds to a boundary's resistance. On elemental metals' clean boundaries this method missed its lab check, as in earlier studies, since real polycrystals resisted up to several times as much. These energies haven't been compared with measurements.", "geometry": {"chosen": "At random, from the boundaries with unlike planes on the two sides that fit a small periodic cell, are turned by over 15° and lie over 10° from a symmetric one. It stands for a general boundary, but isn't a draw from a real film's.", "lower grain": {"plane": "(10 -6 -4 1)", "along_x": "[0 -1 1 -2]"}, "upper grain": {"plane": "(8 -6 -2 -9)", "along_x": "[-2 -5 7 0]"}, "disorientation_deg": 70, "that_smallest_equivalent_rotation's_axis_from_the_boundary's_normal_deg": 36, "largest_strain_of_either_grain_in_the_plane_percent": 0.14, "r²SCAN_lattice_constants_A": [2.704, 2.704, 4.262]}, "guests_per_nm2": 3.97, "segregation_energy_eV": {"r²SCAN": -0.38, "PBEsol": -0.36, "RPBE": -0.33}, "resistance": {"r²SCAN": {"specific_resistance_fOhm_m2": 0.761, "conductance_per_fOhm_m2": 0.717, "perfect_crystal's_ballistic_conductance_per_fOhm_m2": {"lower grain": 1.48, "upper grain": 1.69}, "percent_of_channels_reflected": {"lower grain": 51.7, "upper grain": 57.5}, "percent_that_must_reflect_for_want_of_a_channel_at_the_same_wavevector_of_this_cell": {"lower grain": 0.0, "upper grain": 12.0}, "change_in_the_resistance_on_every_other_k_point_percent": 0.1}, "PBEsol": {"specific_resistance_fOhm_m2": 0.762, "conductance_per_fOhm_m2": 0.7147, "perfect_crystal's_ballistic_conductance_per_fOhm_m2": {"lower grain": 1.48, "upper grain": 1.68}, "percent_of_channels_reflected": {"lower grain": 51.6, "upper grain": 57.4}, "percent_that_must_reflect_for_want_of_a_channel_at_the_same_wavevector_of_this_cell": {"lower grain": 0.0, "upper grain": 13.0}, "change_in_the_resistance_on_every_other_k_point_percent": -0.1}, "LAK": {"specific_resistance_fOhm_m2": 0.769, "conductance_per_fOhm_m2": 0.7135, "perfect_crystal's_ballistic_conductance_per_fOhm_m2": {"lower grain": 1.48, "upper grain": 1.69}, "percent_of_channels_reflected": {"lower grain": 52.0, "upper grain": 57.7}, "percent_that_must_reflect_for_want_of_a_channel_at_the_same_wavevector_of_this_cell": {"lower grain": 0.0, "upper grain": 12.0}, "change_in_the_resistance_on_every_other_k_point_percent": 0.0}}, "its_range_across_methods_as_percent_of_their_mean": 1.0, "resistivity_that_one_such_boundary_across_a_line_every_10_nm_would_add_uOhm_cm": {"r²SCAN": 7.61, "PBEsol": 7.62, "LAK": 7.69}, "the_clean_boundary": {"r²SCAN_energy_J_m2": 2.21, "specific_resistance_fOhm_m2": {"r²SCAN": 0.76, "PBEsol": 0.763, "LAK": 0.765}}, "added_resistance": {"fOhm_m2": {"r²SCAN": 0.001, "PBEsol": 0.0, "LAK": 0.003}, "as_percent_of_the_clean": {"r²SCAN": 0.2, "PBEsol": 0.0, "LAK": 0.5}, "agreement": "It's within our margin of 1.5% in every method.", "fOhm_m2_on_every_other_k_point": {"r²SCAN": -0.001, "PBEsol": -0.002, "LAK": 0.001}}, "the_boundary": {"about": "In r²SCAN, against the perfect crystal with as many atoms. An atom is disturbed if its dozen or so nearest neighbours lie, as a root mean square, over 0.26 Å from their places on either side. Those counts, the distances and the holes are of the host's atoms alone. A guest's neighbours reach to 1.25 times its shortest bond to another element, allowing for the atoms' sizes.", "guests": [{"height_over_the_boundary's_plane_A": 0.7, "neighbours_A": [["Ru", 1.83], ["Ru", 1.88], ["Ru", 1.92], ["Ru", 2.21]], "Voronoi_volume_A3": 9.8, "Bader_charge_e": -0.21}, {"height_over_the_boundary's_plane_A": -2.4, "neighbours_A": [["Ru", 1.78], ["Ru", 1.81], ["Ru", 2.18]], "Voronoi_volume_A3": 10.4, "Bader_charge_e": -0.18}, {"height_over_the_boundary's_plane_A": 0.1, "neighbours_A": [["Ru", 1.8], ["Ru", 1.85], ["Ru", 1.86]], "Voronoi_volume_A3": 10.3, "Bader_charge_e": -0.24}, {"height_over_the_boundary's_plane_A": 0.1, "neighbours_A": [["Ru", 1.84], ["Ru", 1.85], ["Ru", 1.89]], "Voronoi_volume_A3": 9.6, "Bader_charge_e": -0.22}], "the_guest_in_the_bulk": {"sort": "an added atom", "neighbours_A": [["Ru", 1.93], ["Ru", 1.93], ["Ru", 1.93], ["Ru", 1.93], ["Ru", 1.93], ["Ru", 1.93]], "Voronoi_volume_A3": 7.2, "Bader_charge_e": -0.23}, "with_the_guests": {"repeat's_area_A2": 100.7, "excess_volume_A3_per_A2": 0.35, "disturbed_atoms_per_nm2": 38.7, "thickness_of_their_layer_A": 6.9, "change_in_pairs_within_3.24_A_per_nm2": {"Ru–Ru": -18.9}, "shortest_distances_A": {"Ru–Ru": {"here": 2.39, "in_the_bulk": 2.64}}, "roomiest_hole's_distance_to_its_atoms_A": {"here": 2.16, "in_the_bulk": 1.89}}, "clean": {"repeat's_area_A2": 100.7, "excess_volume_A3_per_A2": 0.29, "disturbed_atoms_per_nm2": 38.7, "thickness_of_their_layer_A": 6.9, "change_in_pairs_within_3.24_A_per_nm2": {"Ru–Ru": -16.9}, "shortest_distances_A": {"Ru–Ru": {"here": 2.39, "in_the_bulk": 2.64}}, "roomiest_hole's_distance_to_its_atoms_A": {"here": 2.11, "in_the_bulk": 1.89}}}, "structure": {"repeat_in_the_plane_A": [[9.7382, 0.0, 0.0], [4.1066, 10.3436, 0.0]], "lower_crystal": {"fills_the_heights_below_A": -0.134, "vectors_A": [[-9.7382, 0.0, 0.0], [-4.1066, -10.3436, 0.0], [-3.7427, -2.0334, 0.2681]], "atoms_A": [["Ru", 5.054, 1.687, -1.586], ["Ru", 3.558, 0.169, -0.022]]}, "atoms_between_A": [["Ru", 3.564, 0.168, -0.029], ["Ru", 10.281, 10.176, 0.029], ["Ru", 3.912, 8.483, 0.271], ["Ru", 6.544, 8.129, 0.32], ["Ru", 9.913, 6.443, 0.528], ["Ru", 2.802, 6.113, 0.564], ["Ru", 6.177, 4.415, 0.784], ["Ru", 8.796, 4.07, 0.803], ["Ru", 2.449, 2.376, 1.029], ["Ru", 5.061, 2.043, 1.081], ["Ru", 8.416, 0.348, 1.321], ["Ru", 1.32, 0.012, 1.341], ["Ru", 8.787, 8.665, 1.615], ["Ru", 11.405, 8.318, 1.663], ["Ru", 5.028, 6.625, 1.894], ["Ru", 7.654, 6.28, 1.923], ["Ru", 11.056, 4.586, 2.097], ["Ru", 3.933, 4.251, 2.145], ["Ru", 9.945, 2.194, 2.397], ["Ru", 7.309, 2.548, 2.405], ["Ru", 3.558, 0.508, 2.66], ["Ru", 6.164, 0.192, 2.701], ["Ru", 3.912, 8.859, 2.913], ["Ru", 6.526, 8.495, 2.969], ["Ru", 9.927, 6.797, 3.217], ["Ru", 2.791, 6.489, 3.274], ["Ru", 8.81, 4.408, 3.439], ["Ru", 6.176, 4.758, 3.491], ["Ru", 2.45, 2.706, 3.732], ["Ru", 5.062, 2.381, 3.755], ["Ru", 8.394, 0.699, 3.954], ["Ru", 1.348, 0.365, 4.002], ["Ru", 8.83, 9.0, 4.242], ["Ru", 11.395, 8.687, 4.375], ["Ru", 7.628, 6.649, 4.545], ["H", 4.464, 8.73, 4.628], ["Ru", 5.046, 7.049, 4.646], ["Ru", 11.001, 4.889, 4.767], ["Ru", 3.931, 4.644, 4.77], ["Ru", 9.961, 2.517, 4.996], ["Ru", 7.293, 2.907, 5.073], ["Ru", 3.575, 0.839, 5.381], ["Ru", 6.196, 0.519, 5.456], ["Ru", 9.812, 7.156, 5.913], ["Ru", 12.328, 6.768, 5.95], ["Ru", 8.747, 4.832, 5.988], ["Ru", 6.952, 8.711, 6.024], ["Ru", 6.141, 5.258, 6.249], ["Ru", 5.016, 2.878, 6.277], ["Ru", 8.616, 0.253, 6.481], ["Ru", 2.336, 2.921, 6.512], ["Ru", 1.324, 0.352, 6.6], ["Ru", 4.328, 8.469, 6.791], ["H", 10.129, 9.908, 7.048], ["H", 3.817, 0.224, 7.099], ["Ru", 3.68, 4.996, 7.207], ["Ru", 11.405, 8.68, 7.386], ["Ru", 9.512, 2.517, 7.389], ["Ru", 10.782, 4.99, 7.461], ["H", 9.45, 7.698, 7.68], ["Ru", 6.97, 1.979, 7.713], ["Ru", 7.713, 6.887, 7.827], ["Ru", 8.778, 9.33, 8.169], ["Ru", 7.96, 4.353, 8.198], ["Ru", 4.218, 1.668, 8.253], ["Ru", 5.137, 6.61, 8.522], ["Ru", 6.207, 8.979, 8.584], ["Ru", 5.491, 3.976, 8.624], ["Ru", 1.648, 1.371, 8.815], ["Ru", 12.162, 6.335, 9.063], ["Ru", 2.748, 3.66, 9.113], ["Ru", 8.788, 0.932, 9.276], ["Ru", 3.562, 8.651, 9.317], ["Ru", 9.532, 5.911, 9.587], ["Ru", 9.946, 3.308, 9.726], ["Ru", 6.158, 0.558, 9.79], ["Ru", 10.682, 8.327, 9.86], ["Ru", 6.903, 5.565, 10.154], ["Ru", 7.296, 2.87, 10.215], ["Ru", 3.544, 0.143, 10.331], ["Ru", 8.034, 7.926, 10.349], ["Ru", 4.298, 5.201, 10.631], ["Ru", 4.669, 2.534, 10.713], ["Ru", 5.051, 10.174, 10.867], ["Ru", 5.423, 7.581, 10.937], ["Ru", 11.44, 4.845, 11.2], ["Ru", 2.072, 2.189, 11.283], ["Ru", 12.151, 9.794, 11.433], ["Ru", 12.546, 7.211, 11.493], ["Ru", 8.8, 4.458, 11.731], ["Ru", 9.179, 1.809, 11.774], ["Ru", 9.52, 9.433, 11.968], ["Ru", 9.917, 6.836, 12.017], ["Ru", 6.176, 4.081, 12.272], ["Ru", 6.538, 1.44, 12.294], ["Ru", 6.919, 9.067, 12.497], ["Ru", 7.301, 6.465, 12.567], ["Ru", 3.561, 3.712, 12.8], ["Ru", 3.931, 1.087, 12.837], ["Ru", 4.295, 8.708, 13.055], ["Ru", 4.678, 6.097, 13.09], ["Ru", 10.666, 3.346, 13.333], ["Ru", 1.308, 0.721, 13.366], ["Ru", 11.412, 8.338, 13.588], ["Ru", 11.791, 5.723, 13.639], ["Ru", 8.043, 2.965, 13.856], ["Ru", 8.425, 0.349, 13.907], ["Ru", 8.793, 7.965, 14.127], ["Ru", 9.169, 5.354, 14.175], ["Ru", 5.426, 2.607, 14.402], ["Ru", 9.91, 10.329, 14.439], ["Ru", 6.169, 7.601, 14.661], ["Ru", 6.546, 4.984, 14.708], ["Ru", 2.806, 2.237, 14.932], ["Ru", 7.288, 9.957, 14.973], ["Ru", 3.551, 7.225, 15.195], ["Ru", 3.926, 4.614, 15.246], ["Ru", 9.92, 1.867, 15.468], ["Ru", 4.667, 9.599, 15.513], ["Ru", 10.664, 6.861, 15.734], ["Ru", 11.042, 4.247, 15.778], ["Ru", 7.3, 1.502, 16.01], ["Ru", 11.783, 9.229, 16.052]], "upper_crystal": {"fills_the_heights_above_A": 16.159, "vectors_A": [[-9.7382, 0.0, 0.0], [-4.1066, -10.3436, 0.0], [0.7426, 4.988, 0.2679]], "atoms_A": [["Ru", 8.043, 6.49, 16.271], ["Ru", 8.42, 3.874, 16.315]]}}, "run_times": ["search for the boundary's low forms, on the learned potentials NEP89, PET-MAD-XS and PET-MAD, 3 runs: 3,760 to 3,781 s each on 32 vCPUs (AMD EPYC).", "anneals by molecular dynamics, and relaxations with a learned potential, and not DFT (244 atoms): 675 s on one shared H100.", "r²SCAN relaxation of a form of the boundary, in our DFT code, 11 runs (244 atoms): 23 to 44 s each on one H200.", "r²SCAN single points of the grains' perfect crystals, in our DFT code, 2 runs (2 atoms): 10 to 12 s each on one H200.", "r²SCAN relaxation of the clean boundary, in our DFT code (236 atoms): 16 s on one H200.", "relaxations of the guest in the perfect crystal's holes, on the learned potential PET-MAD (145 atoms): 96 s on 32 vCPUs (AMD EPYC).", "r²SCAN relaxation of the guest in the perfect crystal, in our DFT code, 3 runs (144 to 145 atoms): 14 to 18 s each on one H200.", "r²SCAN single point of the perfect supercell, in our DFT code (144 atoms): 56 s on 16 vCPUs (AMD EPYC).", "r²SCAN single point of the guest in the perfect crystal, in our DFT code (145 atoms): 90 s on one H200.", "r²SCAN single point of the perfect supercell, in our DFT code (144 atoms): 72 s on one H200.", "PBEsol relaxation of the bulk, in our DFT code (2 atoms): 8 s on 16 vCPUs (AMD EPYC).", "PBEsol single point of the guest in the perfect crystal, in our DFT code (145 atoms): 52 s on one H200.", "PBEsol single point of the perfect supercell, in our DFT code (144 atoms): 40 s on one H200.", "RPBE relaxation of the bulk, in our DFT code (2 atoms): 9 s on 16 vCPUs (AMD EPYC).", "RPBE single point of the guest in the perfect crystal, in our DFT code (145 atoms): 69 s on one H200.", "RPBE single point of the perfect supercell, in our DFT code (144 atoms): 44 s on one H200.", "r²SCAN single point of the bicrystal with its guests, in our DFT code (244 atoms): 98 s on one H200.", "PBEsol single point of the bicrystal with its guests, in our DFT code (244 atoms): 44 s on one H200.", "PBEsol single points of the grains' perfect crystals, in our DFT code (2 atoms): 13 s on one H200.", "RPBE single point of the bicrystal with its guests, in our DFT code (244 atoms): 49 s on one H200.", "RPBE single points of the grains' perfect crystals, in our DFT code (2 atoms): 9 s on one H200.", "r²SCAN single point of the bicrystal, in our DFT code (236 atoms): 90 s on one H200.", "PBEsol single point of the bicrystal, in our DFT code (236 atoms): 50 s on one H200.", "RPBE single point of the bicrystal, in our DFT code (236 atoms): 46 s on one H200.", "r²SCAN transmission in our DFT code, 2 runs (343 to 347 atoms): 297 to 325 s each on one H200.", "PBEsol transmission in our DFT code, 2 runs (343 to 347 atoms): 279 to 292 s each on one H200.", "LAK transmission in our DFT code, 2 runs (343 to 347 atoms): 324 to 327 s each on one H200.", "r²SCAN relaxation of the boundary with its guests taken out again, in our DFT code (236 atoms): 22 s on one H200."]}